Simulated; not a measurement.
{"formula": "BaWO4", "space_group": "I4_1/a", "property": "the elastic constants, and the bulk, shear and Young's moduli", "method": {"name": "small strains, starting from the crystal as relaxed in BEEF-vdW", "program": "VASP 6.6.1", "run_in": "BEEF-vdW", "as_run": ["VASP strained the relaxed crystal, in BEEF-vdW."], "in_general": "The cell is strained slightly along each independent direction, its atoms are relaxed, and the elastic constants are read from the stresses, in the ground state's own method and magnetic order. The moduli are Hill's means for a dense polycrystal at 0 K. They say how a perfect crystal gives at first, and nothing of when it yields or breaks. Our DFT code, VASP or ABINIT gives the forces and stresses, and our own scripts fit the constants to them. Outside our DFT code they also relax the atoms, and they correct VASP's stress for its cutoff."}, "notes": ["VASP strained the relaxed crystal, in BEEF-vdW."], "structure": {"origin_choice": 2, "cell": {"a": 5.717, "c": 13.019}, "sites": [["Ba", "4a", 0, 0.25, 0.125], ["W", "4b", 0, 0.25, 0.625], ["O", "16f", 0.1187, 0.0173, 0.7019]], "relaxed_in": "BEEF-vdW", "starting_structure": "a calculated one from the Materials Project"}, "values": {"bulk_modulus_in_GPa": 51, "shear_modulus_in_GPa": 24, "Young's_modulus_in_GPa": 61}, "notes_on_the_results": {"notes": ["Elastic constants in GPa (atoms relaxed under strains of about 1%, x along a and y in the plane of a and b): C₁₁ = 85.0, C₁₂ = 42.4, C₁₃ = 34.2, C₃₃ = 72.7, C₄₄ = 24.8, C₆₆ = 28.6, C₁₆ = −9.0.", "A polycrystal, by Hill's mean: bulk modulus 51.2 GPa, shear modulus 23.6 GPa, Young's modulus 61.4 GPa, Poisson's ratio 0.30."]}, "run_times": {"this_calculation": ["The learned potential PET-OMat, finite-difference Hessian to precondition DFT's relaxation, 5 runs (12 atoms): 10 to 11 s each on 4 vCPUs (AMD EPYC), summing to 53 s.", "VASP, BEEF-vdW relaxation in a fixed cell for the elastic constants, 5 runs (12 atoms, 75 k-points): from 67 s (1 step) to 29 min (8 steps) on 16 vCPUs, summing to 63 min.", "Together these used 17 vCPU-hours."]}}